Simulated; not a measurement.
{"formula": "Bi2CrO6", "space_group": "Aea2", "property": "electric field gradients and quadrupole couplings", "method": {"name": "r²SCAN", "program": "dft", "known_error": "In our tests on 74 crystals, 83 quadrupole couplings of various elements lay typically 10% from the measured ones, and within 25% four times in five, though small ones can be far off."}, "notes": ["The gradients are for atoms at rest. Vzz is the tensor's principal value of largest size. A coupling is the size of eQVzz/h, for the isotope's tabulated quadrupole moment Q (Stone, IAEA, INDC(NDS)-0833, 2021, and for Bi arXiv:2503.19488). A site's number counts its element's sites in the structure's order. The gradients are calculated with harder PAW data than usual, which can change the gradients at elements other than Bi by about a tenth.", "Spin–orbit coupling is left out, which can move the gradients at and beside Bi. In our tests it moved some heavy elements' by next to nothing, and Bi's in Bi₂Se₃ by over half.", "The remaining notes are on the crystal's structure and ground state.", "The gap in r²SCAN is typically 20 to 30% too narrow, by our tests."], "caution": "Some of these results are doubtful; see the notes after them.", "structure": {"cell": {"a": 5.766, "b": 15.079, "c": 5.73}, "sites": [["Bi", "8b", 0.0161, 0.1693, 0], ["Cr", "4a", 0, 0, 0.5092], ["O", "8b", 0.1426, 0.0769, 0.6622], ["O", "8b", 0.1708, 0.4399, 0.8475], ["O", "8b", 0.2296, 0.248, 0.2776]], "relaxed_in": "r²SCAN", "starting_structure": "a guess, made by putting other elements into another crystal's structure, and relaxing or resizing it with learned potentials"}, "values": {"sites": {"Bi": {"Vzz_1e21_V_per_m2": 22.8, "asymmetry": 0.64, "Vzz_axis": "at 69° to its shortest bond (to O)", "isotope": "209Bi", "quadrupole_coupling_size_MHz": 232, "highest_NQR_line_MHz": 37.4}, "Cr": {"Vzz_1e21_V_per_m2": -4.87, "asymmetry": 0.07, "isotope": "53Cr", "quadrupole_coupling_size_MHz": 17.7, "highest_NQR_line_MHz": 8.85}, "O1": {"Vzz_1e21_V_per_m2": -5.56, "asymmetry": 0.6, "isotope": "17O", "quadrupole_coupling_size_MHz": 3.44, "highest_NQR_line_MHz": 0.972}, "O2": {"Vzz_1e21_V_per_m2": 3.56, "asymmetry": 0.99, "isotope": "17O", "quadrupole_coupling_size_MHz": 2.21, "highest_NQR_line_MHz": 0.584}, "O3": {"Vzz_1e21_V_per_m2": -3.07, "asymmetry": 0.74, "isotope": "17O", "quadrupole_coupling_size_MHz": 1.9, "highest_NQR_line_MHz": 0.525}}}, "ground_state": {"method": "r²SCAN", "program": "dft", "energy_above_hull_meV_per_atom": 24, "magnetic_order": "none"}, "notes_on_the_results": {"notes": ["By Löwdin's projections, Bi's p orbital along the axis of Vzz holds 0.49 electrons, and the two across it 0.53 each on average. These counts move charge from anions to cations, so they compare only between sites with like neighbours, and to about 0.03 electron. In our tests an imbalance of under 0.2 electron followed the gradient poorly.", "Where the asymmetry is near 1, Vzz's sign and axis say little."]}, "run_times": {"this_property": ["r²SCAN single point with electric field gradients (18 atoms, 160 k-points, 800 eV cutoff): 74 s on 4 vCPUs (AMD EPYC).", "r²SCAN single point (18 atoms, 160 k-points): 37 s on 4 vCPUs (AMD EPYC).", "Together these used 7.4 vCPU-minutes."]}}